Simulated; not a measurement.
{"formula": "InGeF3", "space_group": "P2_1", "property": "refractive index and optical absorption", "method": {"name": "r²SCAN+rVV10 by independent particles, moved to HSE06's gap, without excitons, local fields, phonons or spin–orbit coupling", "program": "dft", "known_error": "In our tests on 54 crystals with direct gaps over 1.2 eV, it missed the refractive index measured below the gap by 3% on average, while Abbe numbers were about a quarter too high, and absorption near the edge was often only half the measured."}, "notes": ["Local fields would lower the index and the absorption most for light polarised perpendicular to its layers. In our tests on four layered semiconductors, that index less the one within the layers was 0.2 to 0.6 too high, so a large birefringence may be half the real one, and a small one many times too small or of the wrong sign.", "The onsets share the error of HSE06's gap. In our tests on 31 oxides and halides of Zn, Cd, Ga, In, Ge, Sn or Sb, HSE06's gap was nearly always narrower than the measured one, by 0.55 eV on average.", "Coordinates of k are in the reciprocal axes of the conventional cell.", "The remaining notes are on the crystal's structure and ground state.", "The gap of a halide in r²SCAN+rVV10 is typically 25 to 35% too narrow, by our tests."], "caution": "The crystal's structure or ground state is in some doubt; see the notes after the results.", "structure": {"cell": {"a": 4.71, "b": 8.016, "c": 4.832, "beta": 100.68}, "sites": [["In", "2a", 0.032, 0, 0.4898], ["Ge", "2a", 0.4434, 0.2398, 0.9621], ["F", "2a", 0.4152, 0.0698, 1.2183], ["F", "2a", 0.1587, 0.7273, 0.9549], ["F", "2a", 0.4455, 0.3932, 1.2447]], "relaxed_in": "r²SCAN+rVV10", "starting_structure": "a calculated one from the Alexandria database"}, "values": {"refractive_index_at_long_wavelengths": 1.99, "electronic_permittivity": 3.95, "refractive_index_at_589_nm": 2.1, "refractive_index_at_589_nm_by_polarisation": {"at 39° from a": 1.89, "at 50° from c": 2.16, "along b": 2.24}, "birefringence_at_long_wavelengths": 0.255, "birefringence_at_589_nm": 0.356, "abbe_number": 11, "onset_of_direct_absorption_at_1_per_μm_eV": 3.19, "onset_above_band_gap_eV": 0.63, "onset_of_direct_absorption_at_10_per_μm_eV": 3.61, "direct_absorption_at_589_nm_per_μm": 0, "efficiency_of_an_ideal_solar_cell_0.5_μm_thick_by_direct_absorption_percent": 2.2}, "ground_state": {"method": "r²SCAN+rVV10", "program": "dft", "energy_above_hull_meV_per_atom": 220, "magnetic_order": "none"}, "notes_on_the_results": {"notes": ["Every transition is moved up by 0.57 eV, which makes the least direct gap 3.15 eV, as in HSE06. The band gap in HSE06 is 2.56 eV, and without phonons nothing is absorbed between the two.", "The transition across r²SCAN+rVV10's least direct gap, at the zone-boundary point k = (0.5, 0, 0), is weak: its Kane energy 2|p|²/m is 0.67 eV, as a mean over polarisations. The first transition at that point whose mean Kane energy is 1 eV or more lies 0.08 eV higher.", "Some polarisation reaches 1 per μm at 3.15 eV, and at 3.70 eV all of them do, a spread of 0.55 eV. The first polarisation lies at 48° from c and the last at 30° from a, 83° apart.", "Up to 10 eV, the mean ε₂, smoothed by 0.1 eV, has peaks of 7.3 at 4.6 eV and 3.5 at 6.7 eV.", "Sunlight (AM1.5G) offers 5.5 mA/cm² above the band gap of 2.56 eV, of which a film 500 nm thick on a mirror, with no reflection at its front, absorbs 1.1 by direct transitions. With only the radiative loss of a perfect absorber with that gap, a film's efficiency would be 2.2%. With so indirect a gap a real film also absorbs with a phonon's help, as silicon does, and could be far more efficient.", "The remaining notes are on the crystal's structure and ground state.", "The crystal's relaxation moved far from the starting structure.", "Another structure of this formula, one built by analogy in space group P2_1/m, lies 12 meV per atom below the crystal."]}, "run_times": {"this_property": ["HSE06 single point with band energies (10 atoms, 63 k-points, bands at 5 k-points): 19 s on 16 vCPUs (AMD EPYC).", "r²SCAN+rVV10 single point with independent-particle optics (10 atoms, 84 k-points, 42-point k-mesh for the optics, 85 bands, k·p interpolation between the k-points): 74 s on 4 vCPUs (Intel Xeon).", "r²SCAN+rVV10 single point with independent-particle optics (10 atoms, 84 k-points, 1 k-point for the optics, 18 empty bands): 51 s on 4 vCPUs (Intel Xeon).", "Together these used 13 vCPU-minutes."]}}